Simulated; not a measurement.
{"formula": "IrV3O9", "space_group": "C2/c", "property": "electric field gradients and quadrupole couplings", "method": {"name": "r²SCAN+U (U = 1 eV on V)", "program": "dft", "known_error": "These runs use the DFT code's usual PAW data, as the ground state did."}, "notes": ["The gradients are for atoms at rest. Vzz is the tensor's principal value of largest size. A coupling is the size of eQVzz/h, for the isotope's tabulated quadrupole moment Q (Stone, IAEA, INDC(NDS)-0833, 2021). A site's number counts its element's sites in the structure's order.", "Spin–orbit coupling is left out, which can move the gradients at and beside Ir. In our tests it moved some heavy elements' by next to nothing, and Bi's in Bi₂Se₃ by over half.", "The remaining notes are on the crystal's structure and ground state.", "In our tests on oxides, the gap in r²SCAN with a U missed measured ones by 0.5 eV on average, and was about as often too wide as too narrow."], "structure": {"cell": {"a": 14.066, "b": 6.984, "c": 10.05, "beta": 125.99}, "sites": [["Ir", "4c", 0.25, 0.25, 0], ["V", "4e", 0, 0.4751, 0.25], ["V", "8f", 0.1223, 0.1002, 0.1815], ["O", "4a", 0, 0, 0], ["O", "8f", 0.0734, 0.3271, 0.1958], ["O", "8f", 0.1023, 0.3916, 0.9099], ["O", "8f", 0.1619, 0.0391, 0.8421], ["O", "8f", 0.2319, 0.1254, 0.1618]], "relaxed_in": "r²SCAN+U (U = 1 eV on V)", "starting_structure": "a calculated one from the Alexandria database"}, "values": {"sites": {"Ir": {"Vzz_1e21_V_per_m2": -5.04, "asymmetry": 0.43, "Vzz_axis": "at 13° to its shortest bond (to O)", "isotope": "191Ir", "quadrupole_coupling_size_MHz": 99.5, "highest_NQR_line_MHz": 51.3}, "V1": {"Vzz_1e21_V_per_m2": 5.43, "asymmetry": 0.77, "isotope": "51V", "quadrupole_coupling_size_MHz": 6.83, "highest_NQR_line_MHz": 1.37}, "V2": {"Vzz_1e21_V_per_m2": -3.26, "asymmetry": 0.51, "isotope": "51V", "quadrupole_coupling_size_MHz": 4.1, "highest_NQR_line_MHz": 0.855}, "O1": {"Vzz_1e21_V_per_m2": 4.43, "asymmetry": 0.64, "isotope": "17O", "quadrupole_coupling_size_MHz": 2.74, "highest_NQR_line_MHz": 0.77}, "O2": {"Vzz_1e21_V_per_m2": 4.13, "asymmetry": 0.41, "isotope": "17O", "quadrupole_coupling_size_MHz": 2.56, "highest_NQR_line_MHz": 0.744}, "O3": {"Vzz_1e21_V_per_m2": 6.46, "asymmetry": 0.52, "isotope": "17O", "quadrupole_coupling_size_MHz": 4.0, "highest_NQR_line_MHz": 1.15}, "O4": {"Vzz_1e21_V_per_m2": 6.37, "asymmetry": 0.47, "isotope": "17O", "quadrupole_coupling_size_MHz": 3.94, "highest_NQR_line_MHz": 1.14}, "O5": {"Vzz_1e21_V_per_m2": 6.25, "asymmetry": 0.43, "isotope": "17O", "quadrupole_coupling_size_MHz": 3.87, "highest_NQR_line_MHz": 1.12}}}, "ground_state": {"method": "r²SCAN+U", "program": "dft", "energy_above_hull_meV_per_atom": 17, "magnetic_order": "none"}, "notes_on_the_results": {"notes": ["By Löwdin's projections in the DFT code, Ir's d orbitals hold 7.05 electrons, and dxy + dx²−y² − (dxz + dyz)/2 − dz² is −0.03, with z along the axis of Vzz. These counts move charge from anions to cations, so they compare only between sites with like neighbours, and to about 0.03 electron. A positive imbalance makes Vzz more positive, but uneven p orbitals, which aren't counted, often outweigh it.", "The gradient at Ir is less sure than the known error says."]}, "run_times": {"this_property": ["r²SCAN+U single point with electric field gradients (26 atoms, 108 k-points): 2.3 min on 4 vCPUs (Intel Xeon).", "r²SCAN+U single point (26 atoms, 108 k-points): 25 s on 16 vCPUs (AMD EPYC).", "Together these used 16 vCPU-minutes."]}}